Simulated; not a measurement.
{"formula": "AgAsO3", "space_group": "C2/m", "property": "lattice thermal conductivity", "of": {"temperature_K": 300}, "method": {"name": "harmonic phonons by finite displacements in r²SCAN", "program": "Our DFT code for the forces and phonopy 4.13 for the interpolation, with our own scripts for the force constants and sums", "known_error": "In our tests of r²SCAN, 11 of 136 crystals with a measured structure had an imaginary mode, and in 7 crystals whose lowest mode was at 20i to 73i cm⁻¹, VASP's lay within 9 cm⁻¹ of it."}, "notes": ["Wavevectors q are in the reciprocal axes of the conventional cell.", "The remaining notes are on the crystal's structure and ground state.", "r²SCAN puts Cu's and Ag's filled d levels too high, so such a compound's gap is typically 0.8 to 1.5 eV too narrow, and can close."], "caution": "The crystal's structure or ground state is in some doubt; see the notes after the results.", "values": {"conductivity_W_per_m_K": null}, "structure": {"cell": {"a": 4.998, "b": 8.443, "c": 6.243, "beta": 112.3}, "sites": [["Ag", "4i", 0.2101, 0, 0.4165], ["As", "4g", 0, 0.3299, 0], ["O", "4i", 0.3041, 0, 0.8196], ["O", "8j", 0.2218, 0.3085, 0.8219]], "relaxed_in": "r²SCAN", "starting_structure": "a calculated one from the Open Quantum Materials Database"}, "ground_state": {"method": "r²SCAN", "program": "our DFT code", "energy_above_hull_meV_per_atom": 7, "magnetic_order": "none"}, "notes_on_the_results": {"notes": ["No conductivity was calculated, since the Boltzmann equation needs every phonon to be real.", "There are imaginary modes at 1 of the 6 wavevectors that were calculated. The lowest calculated mode is 19i cm⁻¹ at q = (0, 0, 1/2). It has 63% of its kinetic energy on Ag, 23% on As and 14% on O, and moves the atoms mostly along b. Ag moves furthest. So the crystal would probably distort at 0 K, unless zero-point motion prevents it. Heat can make such a structure stable, which harmonic phonons can't show.", "The remaining notes are on the crystal's structure and ground state.", "The crystal lies 7 meV per atom above another structure of this formula, one from the Materials Project in space group R-3."]}, "run_times": {"this_property": ["Our DFT code, r²SCAN single point, 77 runs: from 8 s (10 atoms, 504 k-points) to 45 s (20 atoms, 252 k-points) on 16 vCPUs (AMD EPYC), summing to 33 min.", "Our DFT code, r²SCAN DFPT permittivity and Born charges with their ground state (10 atoms, 192 k-points, 648-point k-mesh for the density and further k-points of its own for the field's response): 1.8 min on 16 vCPUs (AMD EPYC).", "phonopy, phonon spectrum and thermal properties from given force constants (10 atoms): 5 s on 4 vCPUs (AMD EPYC).", "phonopy, phonon density of states from given force constants (10 atoms): 3 s on 4 vCPUs (AMD EPYC).", "Together these used 9.2 vCPU-hours."]}}